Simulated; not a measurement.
{"material": "amorphous Si₅₃C₃₀H₁₀N₇ at 2.502 g/cm³", "nominal_atomic_percent": {"C": 30.0, "H": 10.0, "N": 7.0, "Si": 53.0}, "how_its_cells_were_made": "Learned potentials (NEPs) cooled 6 melts of about 106 atoms (starting temperature 3300 to 3800 K) at 7.4 to 130 K/ps, at the stated density. Of several coolings of each, the amorphous one of lowest energy was annealed by the learned potential PET-MAD. The amorphous ones were 1 from NEP89 and 5 from the NEP fitted to PBEsol. VASP, in r²SCAN+rVV10 without spin, then relaxed each glass's atoms at 0 K. Springs hindered gas molecules from forming while it was hot. The density is an input. So fast a quench leaves far more dangling bonds than a real film has, and the composition may really crystallise or unmix.", "cell": "Number 4 of 6. One cell's values scatter about the glass's.", "atoms_in_the_cell": {"C": 32, "H": 10, "N": 8, "Si": 56}, "structure": {"method": "A learned potential's quench, last relaxed in r²SCAN+rVV10 by our DFT code.", "cubic_cell_side_angstrom": 11.133, "positions_angstrom": {"C": [[7.0, 6.81, 0.29], [10.2, 6.96, 0.4], [8.22, 7.0, 8.92], [2.77, 3.44, 0.59], [8.29, 6.84, 3.0], [2.35, 0.74, 7.86], [1.17, 4.54, 6.86], [0.64, 10.24, 4.46], [3.92, 4.16, 5.61], [0.42, 7.46, 2.98], [0.78, 6.8, 8.94], [2.24, 1.06, 2.66], [6.83, 4.05, 4.61], [9.55, 4.64, 8.05], [2.98, 3.54, 8.58], [6.29, 4.87, 7.67], [8.65, 6.2, 5.79], [10.33, 8.7, 6.98], [1.99, 9.35, 8.69], [8.92, 11.09, 5.57], [4.83, 2.11, 2.77], [8.91, 5.32, 2.86], [10.07, 9.31, 9.61], [0.64, 9.53, 1.24], [0.42, 4.03, 10.1], [3.73, 6.58, 7.69], [9.82, 3.27, 5.21], [4.63, 5.17, 10.61], [5.23, 2.26, 9.49], [7.79, 2.27, 7.17], [6.86, 3.58, 1.23], [5.84, 6.79, 5.33]], "H": [[9.61, 9.49, 3.17], [3.57, 5.61, 2.08], [9.4, 2.46, 9.67], [5.5, 5.67, 2.15], [2.12, 5.96, 4.47], [3.33, 7.53, 10.17], [3.2, 10.35, 0.78], [6.3, 9.0, 9.76], [2.96, 8.13, 2.04], [7.79, 9.4, 7.84]], "N": [[11.05, 2.3, 7.75], [1.58, 0.97, 10.85], [10.4, 1.34, 3.11], [1.06, 1.81, 5.31], [1.77, 6.38, 0.55], [8.58, 9.13, 1.01], [7.52, 1.73, 3.89], [8.9, 4.69, 10.93]], "Si": [[2.57, 7.53, 8.9], [1.11, 7.18, 4.66], [1.12, 3.49, 8.41], [0.83, 0.89, 3.84], [8.66, 4.08, 1.43], [3.22, 2.68, 2.22], [8.79, 1.07, 11.08], [6.57, 7.53, 9.74], [5.14, 5.94, 8.86], [10.18, 8.86, 0.25], [6.01, 5.28, 0.81], [4.39, 9.87, 4.32], [10.21, 2.23, 1.57], [3.01, 4.82, 7.13], [11.07, 9.31, 3.02], [6.83, 2.48, 10.69], [3.95, 3.49, 10.17], [8.64, 4.66, 4.62], [10.05, 6.65, 2.3], [1.58, 7.82, 1.57], [2.19, 9.31, 5.07], [0.62, 3.53, 5.33], [1.92, 11.04, 1.1], [7.81, 10.61, 1.36], [4.43, 2.23, 5.81], [0.49, 6.0, 10.6], [4.84, 7.66, 6.47], [1.39, 0.05, 9.33], [9.76, 3.89, 9.72], [1.09, 2.68, 0.18], [10.32, 7.08, 6.05], [8.07, 5.69, 7.58], [7.56, 9.76, 4.98], [9.17, 1.54, 4.37], [5.36, 9.97, 6.5], [2.92, 10.18, 7.26], [8.17, 0.42, 7.38], [6.64, 3.17, 8.47], [7.47, 7.88, 1.72], [8.94, 8.59, 8.32], [3.91, 0.93, 3.81], [3.81, 1.93, 8.08], [6.43, 2.9, 3.0], [6.33, 9.63, 2.9], [5.67, 5.0, 5.68], [2.65, 4.16, 4.17], [0.29, 8.58, 8.53], [10.6, 10.33, 6.03], [0.78, 1.06, 6.86], [6.82, 2.4, 5.48], [11.11, 5.7, 7.61], [7.57, 7.32, 4.75], [8.65, 6.37, 10.67], [10.01, 0.03, 9.21], [9.55, 3.07, 7.06], [3.12, 5.31, 0.7]]}}, "density": {"method": "It's an input.", "g_per_cm3": 2.5}, "pressure": {"method": "The static pressure at that density, in r²SCAN+rVV10 by our DFT code.", "known_error": "It was within 1.5 GPa of VASP's in 19 films. It depends on the quench, and isn't a prediction of a deposited film's stress.", "gpa": -4.3}, "thermal_conductivity": {"method": "Calculated by the harmonic theory of Allen and Feldman, in r²SCAN+rVV10 without spin, by our plane-wave PAW DFT code. That relaxed the cell's atoms again at its volume, to 0.003 eV/Å, and found its force constants by perturbation theory, at 500 eV and the k-point (¼, ¼, ¼). They were interpolated to 4×4×4 wavevectors. The long-ranged forces of the Born charges are left out in this cell, where the filled and empty levels at that k-point, which may be a defect's, lie within 0.5 eV, and the levels there are smeared by 0.05 eV. A mode's diffusivity sums its couplings to the others by the heat flux, and we gave that sum's delta function a Gaussian's standard deviation of 1.6 meV, which is four spacings of the lower half of the modes. The modes have Bose–Einstein statistics, and the structure is frozen at every temperature. Anharmonicity, the long free paths of sound waves, any electrons' heat and a film's interfaces are left out.", "known_error": "It failed its check, and can read far too low. For 17 films of silicon nitride, silicon and carbon at room temperature, it gave a median 0.7 of the measured value, and 0.4 to 1.0 for eight in ten. It told them apart no better than one constant does. Hydrogenated silicon came out at a third of the measured value, and a bulk diamond-like carbon at under a tenth. Three carbon films read 0.8 to 1.5 at room temperature, and 0.4 to 0.9 at 100 K.", "cautions": ["Some of these results are doubtful; see the notes after them."], "at_300_k_w_per_m_k": 0.945, "along_x_y_and_z_at_300_k_w_per_m_k": [0.959, 0.839, 1.04], "by_temperature_w_per_m_k": {"100 K": 0.429, "150 K": 0.642, "200 K": 0.785, "250 K": 0.88, "300 K": 0.945, "400 K": 1.02, "500 K": 1.07, "600 K": 1.09}, "notes_on_the_results": {"cautions": ["In this cell, halving or doubling the Gaussian changes the value at 100 K by 19%."]}}, "run_times": ["r²SCAN+rVV10 relaxation, perturbation theory and Allen–Feldman sums in our DFT code (106 atoms): 541 s on 16 vCPUs (AMD EPYC)."]}